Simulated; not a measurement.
{"formula": "K2Ga2As2O7", "space_group": "P-3m1", "property": "relaxed structure and formation energy", "method": {"name": "r²SCAN", "program": "dft", "known_error": "On oxides and halides in our tests, it missed measured formation enthalpies by 0.07 eV per atom and volumes by 1% on average. Its competing phases and elements may have used any of our builds. Put on one zero, their energies agreed within 0.13 meV per atom in nine of ten, but about one magnetic run in fifty ended in another state."}, "notes": ["A learned potential took the relaxation's first steps, and DFT finished it. No distortion of lower symmetry was looked for, except any that an order of spins or orbitals brings, so the crystal may be unstable against one.", "The hull is built from a list of measured and predicted phases of these elements, in the same method. Most of those were relaxed by a learned potential and then loosely by DFT, which in a few left the potential's cell as it was.", "A label such as O1 counts that element's sites, in the structure's order.", "The formation energy is relative to bcc K, α-Ga, black As (not its usual form) and O₂ molecules.", "Our list of phases has no other structure of this formula, so none was compared.", "The gap in r²SCAN is typically 20 to 30% too narrow, by our tests."], "structure": {"cell": {"a": 5.552, "c": 8.404}, "sites": [["K", "2d", "1/3", "2/3", 0.4068], ["Ga", "2c", 0, 0, 0.2099], ["As", "2d", "1/3", "2/3", 0.814], ["O", "1a", 0, 0, 0], ["O", "6i", 0.1765, 0.8235, 0.7011]], "relaxed_in": "r²SCAN", "before_relaxation": {"source": "a guess, made by putting other elements into another crystal's structure, and relaxing or resizing it with learned potentials", "space_group": "P-3m1", "cell": {"a": 5.542, "c": 8.437}, "sites": [["K", "2d", "1/3", "2/3", 0.4106], ["Ga", "2c", 0, 0, 0.2088], ["As", "2d", "1/3", "2/3", 0.8133], ["O", "1a", 0, 0, 0], ["O", "6i", 0.1762, 0.8238, 0.7008]]}}, "values": {"formation_energy_eV_per_atom": -1.846, "energy_above_hull_meV_per_atom": 0, "cohesive_energy_eV_per_atom": 4.38, "band_gap_eV": 4.62, "gap_is_direct": false, "least_direct_gap_eV": 4.71, "density_g_per_cm3": 3.55, "volume_Å3_per_atom": 17.26, "magnetic_order": "none", "dimensions_of_bonding": 3, "is_polar": false, "nearest_neighbours_Å": {"Ga–O": 1.76, "As–O": 1.78, "K–O": 2.9}, "neighbours": {"K": "9 O (3 at 2.90 and 6 at 2.92 Å)", "Ga": "4 O (1 at 1.76 and 3 at 1.85 Å) [GaO₄ tetrahedron, angles 105 to 114°]", "As": "3 O at 1.78 Å [AsO₃ trigonal pyramid]", "O1": "2 Ga at 1.76 Å (180° apart)", "O2": "1 As at 1.78 Å, 1 Ga at 1.85 Å (As–O–Ga 124°) and 3 K (1 at 2.90 and 2 at 2.92 Å)"}, "shortest_distances_of_other_pairs_Å": {"Ga–Ga": 3.53, "K–K": 3.57, "K–Ga": 3.61}, "lowest_mixture_of_other_formulas": [{"formula": "KAsO2", "space_group": "Pbcm", "share_of_atoms": 0.615, "formation_energy_eV_per_atom": -1.669, "structure_is_from": "the Materials Project"}, {"formula": "Ga2O3", "space_group": "C2/m", "share_of_atoms": 0.385, "formation_energy_eV_per_atom": -2.087, "structure_is_from": "the Materials Project"}], "energy_above_that_mixture_meV_per_atom": -17}, "notes_on_the_results": {"notes": ["Through its 4 O, Ga shares corners with 1 Ga (Ga–O–Ga 180°) and 3 As. Through its 3 O, As shares corners with 3 Ga. That count leaves out K.", "The relaxed crystal is itself among the listed phases, one built by analogy with a form of K₂Ga₂Sb₂O₇.", "No moments survive from a start with parallel spins.", "The band gap is indirect, from a point near k = (0.14, 0.06, 0) to K. The least direct gap lies at a point near k = (0.31, 0.31, 0). Here k is in the reciprocal axes of the conventional cell."]}, "run_times": {"relaxation_and_ground_state": ["The learned potential PET-MAD, first guess at the structure, which DFT may not use (13 atoms): 10 s on 4 vCPUs (Intel Xeon).", "r²SCAN single point, 2 runs (13 atoms): 19 s (48 k-points, spin-polarised) and 20 s (240 k-points) on 4 vCPUs (Intel Xeon).", "r²SCAN relaxation (13 atoms, 48 k-points, 5 steps): 10 s on 4 vCPUs (AMD EPYC).", "r²SCAN single point with band energies, 2 runs (13 atoms, 48 k-points): 8 s (bands at 40 k-points) and 17 s (bands at 15 k-points) on 4 vCPUs.", "Together these used 5.6 vCPU-minutes."]}}